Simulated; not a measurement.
{"formula": "La2Mg3Al", "space_group": "R-3m", "property": "Bader charges", "method": {"name": "r²SCAN, with Bader's analysis of the density", "program": "our DFT code", "known_error": "In our tests on over 100 crystals, our DFT code's and VASP's mean charges of an element differed by 0.01 e in the median, and by about 0.3 e at most, in perchlorates, where our DFT code's match a calculation with all the electrons."}, "notes": ["A Bader charge is not an oxidation state: in a salt it's usually smaller, and in an alloy it also counts how the atoms share the space.", "Our own script averages the atoms' charges, and gives any maximum of the density on a bond between two like atoms of a non-metal or metalloid to those atoms.", "Electrons between the atoms, as in an electride, count as an atom's unless the density has a maximum there."], "caution": "Some of these results are doubtful; see the notes after them.", "structure": {"cell": {"a": 5.979, "c": 15.38}, "sites": [["La", "6c", 0, 0, 0.3658], ["Mg", "9d", 0.5, 0, 0.5], ["Al", "3a", 0, 0, 0]], "relaxed_in": "r²SCAN", "starting_structure": "a calculated one from the Alexandria database"}, "values": {"mean_charges_e": {"La": 0.88, "Mg": null, "Al": -2.33}, "mean_basin_volumes_Å3": {"La": 29.1, "Mg": 15.4, "Al": 41.6}, "electrons_outside_the_atoms_per_formula_unit": null}, "ground_state": {"method": "r²SCAN", "program": "our DFT code", "energy_above_hull_meV_per_atom": 14, "magnetic_order": "none"}, "notes_on_the_results": {"notes": ["The density has maxima away from the nuclei, whose 1.34 electrons per formula unit belong to no atom.", "Some are so faint that a small change of the density could remove them. Mg has +0.64 e with them and about +0.19 without, so its charge is not settled.", "The basins leave out 8% of the cell, where the density is under 0.001 electrons per bohr³ or belongs to no atom."]}, "run_times": {"this_property": ["Our DFT code, r²SCAN single point with Bader charges (6 atoms, 9×9×9 k-mesh): 21 s on 4 vCPUs (AMD EPYC)."]}}